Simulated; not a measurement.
{"film": "IrAl", "face": "IrAl(110)", "precursor": "Ir(Me-amd)(CO)2", "co_reactants": ["Al(CH3CH(CH2)CH3)3"], "abbreviations": {"CH3CH(CH2)CH3": "isobutyl, C4H9", "HMe-amd": "N,N'-dimethylacetamidine, C4H10N2", "Me-amd": "N,N'-dimethylacetamidinate, C4H9N2"}, "about": "A calculated cycle of thermal atomic layer deposition (ALD), in growth on one face of the film itself, so it says nothing of nucleation on another material. Its values are calculated, and use a measurement only where they say so. The precursor and the process may never have been tried, and volatility wasn't calculated. * marks an adsorbed species, (g) a gas and (s) a solid. Formulas show which atoms are joined, and no multiple bonds.", "caveat": "In rev-vdW-DF2's tests of this slab with Cl, CO and an adatom, a finer k-mesh than the energies' moved an energy of adsorption by up to 0.04 eV (2.2%), a wider cell (where the site was the same) by 0.02 eV (1.0%), and more held layers by 0.08 eV (4.1%), where the percentages are of those energies' mean size.", "series": ["Thermal ALD on IrAl(110) with Al(CH3CH(CH2)CH3)3, in which the metal's precursor changes", "Thermal ALD on IrAl(110) from Ir(Me-amd)(CO)2, in which the co-reactant changes", "Thermal ALD from Ir(Me-amd)(CO)2 and Al(CH3CH(CH2)CH3)3, in which the film or its face changes"], "conditions": "Ir(Me-amd)(CO)2 at 10 Pa for 2 s, then Al(CH3CH(CH2)CH3)3 at 100 Pa for 10 s, each followed by 5 s in vacuum.", "method": {"slab": "The slab was cut from the crystal at rev-vdW-DF2's lattice (a = 3.006 Å), and is 6.5 Å thick, with its lowest 50% of atoms held and Al and Ir outermost. In rev-vdW-DF2 it had the lowest surface energy, by only 1 to 3%, of 8 endings of 5 low-index faces that aren't polar, each in its smallest cell, at chemical potentials midway between those of the film's equilibria with its two neighbouring solids.", "dft": "Plane-wave PAW DFT in our DFT code. Each adsorbed fragment and each step was calculated alone on a slab about 11 to 14 Å wide. Learned potentials proposed poses and paths, and rev-vdW-DF2 gave the structures and the adsorbates' harmonic vibrations. r²SCAN+rVV10, optB88-vdW and RPBE are single points on those. optB88-vdW is close kin to rev-vdW-DF2, so their agreement shows little. RPBE has no dispersion, and can leave a molecule unbound on those structures, which acts as a false barrier to its landing, so its kinetics means little for bulky precursors.", "network": "The steps were listed by rule: the loss of each ligand, the scissions of small fragments, chosen transfers of H and of ligands, and the ways to volatile products. A step outside that list may be faster. A metal complex or silane that any of our cycles doses is taken only in the pose in which it lands, even where a step makes it on the face. Some have a form that is lower by 0.2 to about 2 eV, so such a step can be far too slow. A larger ligand breaks down only by the one or two routes that a rough search with the learned potential PET-MAD found easiest, and takes H in one order. That choice matters: for one Ru precursor, adding other cycles' carbon fragments cut the growth 7 to 600 times, and the precursor's own deposition thousands of times. The co-reactant by itself runs on all this cycle's steps, which depend on the precursor's ligands, so its own deposit, and whether growth counts as self-limited, can differ greatly between cycles on one face.", "rates": "Harmonic transition-state theory, on the adsorbates' own modes less a saddle's lowest, with those under 50 cm⁻¹ raised to that, and ideal gases with their full entropy. There's no tunnelling, and equivalent paths count once. Diffusion and a molecule's landing in its adsorbed state are assumed to have no barrier. An atom joins or leaves a solid, with no barrier, as a bare adatom. On a flat face a lone one usually lies well above the solid, so the last ligand may leave more easily at a real step or island. A metal atom can also do so with one of the face's O, as at a kink, and in a further run with one halogen. Either can give etching, which may or may not be real. Where DFT's layers of a compound film's own elements, or of Al or Zn, gather into islands, atoms also pass straight between those and the solids, which can speed etching as well as growth, though a step's values are a lone adatom's. Other atoms first have to leave theirs.", "simulation": "Our own mean-field rate equations, with 15 sites a nm² and nothing fitted to measurements, ran from the clean face for up to 100 cycles. Residues can go on building up for thousands, so even a growth that isn't marked as still changing may later fall, or stop. By-products never return, one with a metal, Si or B but no C or H leaves no faster than its vapour pressure in that functional allows (where it isn't also a reactant, and the calculated solids and 100 Pa of O2 can make it up; RPBE's is often many powers of ten above the others', and can give false etching), and the face keeps its structure. In a cycle, residues stay on top and block the face, and a solid that their chemical potentials favour is only noted. The precursor was also run by itself, on the steps that all its cycles on this face share, and once more with its metal's carbides, nitrides, oxides and phosphides free to grow and one atomic layer of the film within reach. Any carbon of its own can also become graphite, with no barrier, in a third such run, and in no other. In those three its own O, and its N except on a nitride, are crowded as its other fragments are. No other solid has a surface of its own, so the model can miss the growth of an oxide that ends a real window. The cycles ended sooner only where they repeated exactly, or were very slow to integrate. Any others are marked as still changing if their deposit varied by over 5% plus 0.005 atoms a nm² in the last 30, unless they swing. A swing's mean can depend on the time steps. The metal and each calculated compound of the film's two elements can grow, with no barrier to nucleation or to mixing, though a bare metal atom reaches a compound only through its pure solid, and one atomic layer of the earlier film can react in each cycle, or in the whole of a reactant's run by itself. Many windows rest on that depth. Bare foreign adatoms that are under 1e-20 a site name no solid, unless the face also holds islands of them, or bare carbon chains.", "crowding": "A fragment's binding weakens as in DFT's layers of it, or of one with the same two or more atoms other than H, and steeply beyond the densest, which a small cell can make too sharp for a large ligand. Any other, and NH3, is raised by the layer's spreading pressure times its van der Waals footprint, and if it's volatile by at most its binding. Any attraction in DFT's layers is left out, unless single atoms gather into islands. A gas with a calculated vapour pressure counts as volatile above 1e-4 Pa, a sharp switch that can itself start or stop the growth. Only this cycle's own layers lend their curves, so another cycle on this face may crowd the same fragment differently. A molecule that may lie on top of the layer takes almost no room, so one that evaporates slowly can pile up past a layer. A metal complex's saddle is raised as its reactants are, and any other by the mean of its two sides. There are no hydrogen bonds between unlike species, so NH3 and H2O are hindered too much. In 5678 of our rev-vdW-DF2 calculations of a fragment or a saddle in a layer of another, made after this rule was chosen, the mean rise was 0.52 eV, and 0.80 eV by this rule, whose mean error was 0.50 eV (77% of the rises' mean size). 40% of those layers were of O, CO, Cl or F, and 75% on pure metals. A full layer can jam, since a step's products need their whole size in it, which can give a false lack of growth. Growth can be very sensitive to those sizes: making one residue 7% smaller cut one cycle's a hundredfold, and giving fragments that differ only in H their own sizes, in place of one, moved some onsets by over 200 K, in several functionals alike. The model also assumes that H crowds only H, that bare metal atoms crowd only each other, that a co-reactant's own O, N, halogen, Si, B, Al or Zn species crowd only each other (but for O beside a halide or oxide precursor), and that all the rest crowd each other. In DFT's layers those groups do crowd each other. The assumption stands in for a real layer's defects and for reactions on top of it, so the groups' amounts can add up to more than a real face holds. One further run has a single group. Where a layer was calculated in two cells, and its lone fragment binds more strongly in the wider one than in the narrower, that gain is left out, as is any smaller repulsion."}, "checks_against_measurements": ["This model missed our pass mark against published processes (70% of each outcome right, and temperatures within 50 K, better than guessing their median and 75% in order). So did an earlier version, whose cases guided its changes. It ran at its own doses, on flat faces, and is fitted to no case, but wasn't built blind to any. Growth counted, self-limited or not, at any temperature that the paper tried, unless one foreign solid stayed favoured. The figures are rev-vdW-DF2's. Its new cases are too few for a pass. Of 6 processes that grew the metal, it grew it in 3, but all of those are just old cases with one more dose. In 6 that grew an oxide or a nitride, it grew no metal, but nothing else either. For 7 precursors, its temperatures of decomposition were a mean 219 K from the published ones (42% of the absolute temperature; +162 K with its sign), or 120 K (23%; +40 K) if their carbon can become graphite, against 85 K for guessing their median. Many of the published ones are only upper bounds, and one is disputed. On the old cases, which are no test of the changes, it grew the metal in 19 of the 24 that did (RPBE in 4, and rev-vdW-DF2 in 2 if every adsorbate crowds every other), and wrongly in 3 of the 11 that didn't. It was off by 78 K (16%; +58 K) in 18 lowest reported temperatures of growth, against 47 K for guessing, and by 267 K (50%; +255 K) in 8 of decomposition, or 126 K (24%; +37 K) with graphite, against 86 K. Temperatures outside 50 to 650 °C count as those ends, and without graphite 9 of the 15 precursors didn't decompose below 650 °C. Most of the processes that grew the metal burn the ligands of Ru, Rh or Ir, and none confirms the model's growth from a chloride, or of a silicide or an aluminide.", "Against the tabulated enthalpies of 26 whole reactions of 12 precursors (halides, carbonyls and RuO₄), for each molecule of precursor, the mean absolute error was 1.57 eV (47% of the mean size) in rev-vdW-DF2, 1.59 (47%) in r²SCAN+rVV10, 1.94 (57%) in optB88-vdW and 1.76 (52%) in RPBE. Every one was too far uphill in every method, so the methods' spread doesn't show this error. VASP repeated three of them in all but RPBE, and was a further 0.05 to 0.36 eV uphill (2% to 13% of the error). In rev-vdW-DF2, 93 differences between them of over 0.3 eV (5.1 on average) were 15% off, and 95% had the right sign. So rev-vdW-DF2 missed our pass mark (0.5 eV and 15%). For 3 that burn two precursors' ligands, the mean absolute error was 5.53 eV (8.9% of the mean size) in rev-vdW-DF2, 4.46 (7.1%) in r²SCAN+rVV10, 5.67 (9.1%) in optB88-vdW and 4.88 (7.8%) in RPBE. So rev-vdW-DF2 missed our pass mark (the same).", "Against 15 barriers of small molecules on Ru, Rh, Ir and NiAl, derived from measurements (three are those of functionals that match molecular beams, one of them RPBE), the mean absolute error was 0.41 eV (46% of the mean size) in rev-vdW-DF2, 0.50 (55%) in r²SCAN+rVV10, 0.35 (39%) in optB88-vdW and 0.16 (18%) in RPBE. On average rev-vdW-DF2 put the 7 from the gas 0.56 eV (77%) too low, the 5 splittings on the surface 0.29 eV (31%) too low and the 3 recombinations 0.28 eV (22%) too high. In rev-vdW-DF2, 29 differences between them of over 0.2 eV (0.87 on average) were 58% off, and 86% had the right sign. So rev-vdW-DF2 missed our pass mark (0.2 eV and 25%, with differences under 50% off and 85% right in sign). RPBE met it. Trends between faces are barely tested. No measured case had a halogen, a precursor or a large ligand, or was on Mo or a silicide.", "Against 9 binding energies of H, O and small molecules on Ru, Rh and Ir, derived from measurements, the mean absolute error was 0.33 eV (29% of the mean size) in rev-vdW-DF2, 0.49 (43%) in r²SCAN+rVV10, 0.33 (29%) in optB88-vdW and 0.29 (25%) in RPBE. In rev-vdW-DF2, all of them were too strong. RPBE's error is mostly that of NH₃ and two alkanes, which it binds too weakly or not at all. In rev-vdW-DF2, 7 differences between them of over 0.2 eV (0.61 on average) were 25% off, and 100% had the right sign. So rev-vdW-DF2 missed our pass mark (0.2 eV and 25%, with differences under 50% off and 85% right in sign). Trends between faces are barely tested. No measured case had a halogen, a precursor or a large ligand, or was on Mo or a compound."], "this_network": {"fragments": 92, "steps": {"with a saddle": 140, "with no saddle on their lowest proposed path": 1, "with an estimated top": 1}, "layers": 20}, "how_steps_are_given": "Each functional's list is the reaction energy and the barrier (electronic, in eV), and log10 of the rate constant per second at 200, 300 and 400 °C. All are for the bare face, and count from reactants that lie apart, so crowding changes them. A rate is the constant times each reactant's coverage, and a landing's is for one site at its dose's pressure. The bonds and the prefactor are rev-vdW-DF2's, and the prefactor goes with the electronic barrier at 300 °C. The lists of fastest steps rank only scissions, chosen transfers and desorption, and not additions or most other reverse steps, which may be faster.", "cycle": {"simulation": "rev-vdW-DF2's at 125 °C", "outcome": "unlimited growth, off the film's composition, with solid C favoured", "its last cycle's balance for each Ir atom, to two figures, without traces but with side reactions, which an endless supply of gas can make huge": "Ir(Me-amd)(CO)2(g) → Ir(s) + 0.98 CH3NC(CH3)NCH2(g) + 2 CO(g) + 0.51 H2(g)", "doubt": "For its gases to leave at 125 °C, the model's crowding has to weaken their binding: CH3NC(CH3)NCH2's by at least 1.2 eV. On a real face they may stay, or react in another way.", "route": "One closed route along that cycle's net flows, for one unit of Ir. Others run beside it, so its net reaction needn't be the balance. On balance this route takes up no Al(CH3CH(CH2)CH3)3.", "net": {"reaction": "Ir(Me-amd)(CO)2(g) → Ir(s) + CH3NC(CH3)NCH2(g) + 2 CO(g) + 1/2 H2(g)", "electronic energy, and free energy at 200, 300 and 400 °C with each gas at 1 bar, in eV": {"rev-vdW-DF2": [2.55, 0.64, 0.3, -0.04], "r²SCAN+rVV10": [2.72, 0.8, 0.46, 0.12], "optB88-vdW": [2.55, 0.63, 0.29, -0.05], "RPBE": [2.53, 0.61, 0.27, -0.07]}, "agreement": "The functionals agree on the sign at 300 °C, where they differ by up to 0.19 eV, or 58% of its mean size.", "by_other_methods": {"about": "Enthalpy at 298 K, partly from measurement. The gases and the solid's free atoms are in each method, in Gaussians, with rev-vdW-DF2's vibrations. The atoms condense by their elements' measured enthalpies of sublimation (CRC Handbook, 2000), and a compound forms from its elements in rev-vdW-DF2. It has no spin–orbit coupling, whose lowering of a heavy atom would put deposition further downhill. No rate or simulation uses it. Against the tabulated enthalpies of 12 reductions of gaseous halides and oxides by H₂, the mean absolute error was 0.46 eV (20% of the mean size) in ωB97M-V, 0.55 (23%) in ωB97M(2) and 0.35 (15%) in CCSD(T). So ωB97M-V missed our pass mark (0.5 eV and 15%). On the 26 reactions by which the slabs' methods were checked, the mean absolute error was 0.72 eV (21% of the mean size) in ωB97M-V, 0.85 (25%) in ωB97M(2) and 0.32 (9.4%) in CCSD(T). On the 3 that burn ligands, the mean absolute error was 1.68 eV (2.7% of the mean size) in ωB97M-V, 1.68 (2.7%) in ωB97M(2) and 0.32 (2.1%) in CCSD(T) (on the 1 that gave a value). No scored case had Rh or Ir.", "enthalpy_at_25_°C_eV": {"CCSD(T)": 2.01, "ωB97M-V": 1.7, "ωB97M(2)": 2.52}}}, "doses": [{"dose": "Ir(Me-amd)(CO)2", "sum": "Ir(Me-amd)(CO)2(g) → Ir(s) + CH3NC(CH3)NCH2(g) + 2 CO(g) + 1/2 H2(g)", "steps": [{"step": "Ir(Me-amd)(CO)2(g) → Ir(Me-amd)(CO)2*", "rev-vdW-DF2": [-3.05, 0.0, 3.6, 3.6, 3.6], "r²SCAN+rVV10": [-3.48, 0.0, 3.6, 3.6, 3.6], "optB88-vdW": [-3.04, 0.0, 3.6, 3.6, 3.6], "RPBE": [-0.93, 0.0, 3.6, 3.2, 2.2]}, {"step": "Ir(Me-amd)(CO)2* → Ir(CH3NC(CH3)NCH2)(CO)2* + H*", "rev-vdW-DF2": [-0.12, 0.65, 8.5, 9.4, 10.1], "r²SCAN+rVV10": [-0.2, 0.59, 9.2, 10.0, 10.6], "optB88-vdW": [0.03, 0.8, 6.9, 8.2, 9.0], "RPBE": [-0.15, 0.54, 9.7, 10.4, 11.0], "bonds_at_the_saddle": "C–H 1.79 Å", "log10_prefactor": 15.2}, {"step": "Ir(CH3NC(CH3)NCH2)(CO)2* → Ir(CO)2* + CH3NC(CH3)NCH2*", "rev-vdW-DF2": [-0.66, 0.48, 7.3, 8.2, 8.8], "r²SCAN+rVV10": [-0.68, 0.56, 6.5, 7.5, 8.2], "optB88-vdW": [-0.78, 0.45, 7.7, 8.5, 9.1], "RPBE": [-0.76, 0.68, 5.2, 6.5, 7.4], "bonds_at_the_saddle": "Ir–N 2.79 Å", "log10_prefactor": 12.4}, {"step": "CH3NC(CH3)NCH2* → CH3NC(CH3)NCH2(g)", "rev-vdW-DF2": [2.9, 2.9, -10.4, -5.2, -1.6], "r²SCAN+rVV10": [3.21, 3.21, -13.7, -7.9, -3.9], "optB88-vdW": [2.87, 2.87, -10.2, -5.0, -1.4], "RPBE": [1.44, 1.44, 5.1, 7.6, 9.3], "log10_prefactor": 20.3}, {"step": "Ir(CO)2* → Ir(CO)* + CO*", "rev-vdW-DF2": [0.03, 0.57, 6.6, 7.6, 8.3], "r²SCAN+rVV10": [0.0, 0.54, 6.9, 7.8, 8.5], "optB88-vdW": [0.04, 0.63, 5.9, 7.1, 7.8], "RPBE": [0.02, 0.74, 4.8, 6.1, 7.0], "bonds_at_the_saddle": "Ir–C 2.59 Å", "log10_prefactor": 12.6}, {"step": "Ir(CO)* → Ir* + CO*", "rev-vdW-DF2": [0.16, 0.66, 5.6, 6.8, 7.7], "r²SCAN+rVV10": [0.14, 0.62, 6.0, 7.2, 8.0], "optB88-vdW": [0.18, 0.73, 4.9, 6.2, 7.2], "RPBE": [0.21, 0.85, 3.6, 5.1, 6.2], "bonds_at_the_saddle": "Ir–C 2.38 Å", "log10_prefactor": 12.6}, {"step": "CO* → CO(g)", "times": "2", "rev-vdW-DF2": [2.19, 2.19, -6.7, -2.8, -0.1], "r²SCAN+rVV10": [2.42, 2.42, -9.0, -4.7, -1.7], "optB88-vdW": [2.11, 2.11, -5.8, -2.0, 0.6], "RPBE": [1.85, 1.85, -3.1, 0.2, 2.5], "log10_prefactor": 16.5}, {"step": "2 H* → H2*, with no saddle by assumption", "times": "1/2", "note": "Many starts of H2* fell apart as they relaxed on the learned potential PET-MAD, so the simulation lets it split and rejoin with no saddle, beside any path that has one. DFT didn't test that.", "reaction_energy_eV": {"rev-vdW-DF2": 1.2, "r²SCAN+rVV10": 1.43, "optB88-vdW": 1.09, "RPBE": 1.04}}, {"step": "H2* → H2(g)", "times": "1/2", "rev-vdW-DF2": [0.04, 0.04, 11.7, 11.6, 11.5], "r²SCAN+rVV10": [0.04, 0.04, 11.7, 11.6, 11.5], "optB88-vdW": [0.06, 0.06, 11.5, 11.5, 11.4], "RPBE": [-0.01, 0.0, 12.2, 12.0, 11.9], "log10_prefactor": 11.9}, {"step": "Ir* → Ir(s)", "reaction_energy_eV": {"rev-vdW-DF2": -1.71, "r²SCAN+rVV10": -1.82, "optB88-vdW": -1.55, "RPBE": -1.53}}]}]}, "competing_reactions": {"fastest_steps_of_each_reactant_and_ligand": {"Ir(Me-amd)(CO)2*": [{"step": "Ir(Me-amd)(CO)2* → Ir(CO)2* + Me-amd*", "rev-vdW-DF2": [-0.37, 0.19, 10.6, 10.9, 11.2], "r²SCAN+rVV10": [-0.43, 0.18, 10.8, 11.1, 11.3], "optB88-vdW": [-0.33, 0.25, 9.9, 10.4, 10.7], "RPBE": [-0.66, 0.18, 10.7, 11.0, 11.3], "bonds_at_the_saddle": "Ir–N 2.62 Å", "log10_prefactor": 12.6}, {"step": "Ir(Me-amd)(CO)2* → Ir(Me-amd)(CO)* + CO*", "rev-vdW-DF2": [-0.78, 0.4, 9.9, 10.6, 11.1], "r²SCAN+rVV10": [-0.95, 0.37, 10.2, 10.9, 11.3], "optB88-vdW": [-0.71, 0.44, 9.5, 10.2, 10.8], "RPBE": [-0.84, 0.01, 13.0, 13.1, 13.1], "bonds_at_the_saddle": "Ir–C 2.87 Å", "log10_prefactor": 14.1}, {"step": "Ir(Me-amd)(CO)2* → Ir(CH3NC(CH3)NCH2)(CO)2* + H*", "values": "as above"}, {"step": "Ir(Me-amd)(CO)2* → Ir(Me-amd)(CO)2(g)", "rev-vdW-DF2": [3.05, 3.05, -10.7, -5.2, -1.3], "r²SCAN+rVV10": [3.48, 3.48, -15.3, -9.0, -4.6], "optB88-vdW": [3.04, 3.04, -10.6, -5.1, -1.3], "RPBE": [0.93, 0.93, 11.9, 13.1, 13.1], "log10_prefactor": 21.6}], "Al(CH3CH(CH2)CH3)3*": [{"step": "Al(CH3CH(CH2)CH3)3* → Al(CH3CH(CH2)CH3)2* + CH3CH(CH2)CH3*", "note": "Its lowest proposed path had no saddle. Any further barrier is the height of a pose on that path over the lowest one.", "rev-vdW-DF2": [-1.04, 0.0, 12.7, 12.7, 12.7], "r²SCAN+rVV10": [-1.13, 0.0, 12.2, 12.3, 12.3], "optB88-vdW": [-0.95, 0.0, 12.8, 12.8, 12.8], "RPBE": [-1.08, 0.0, 13.0, 13.1, 13.1], "log10_prefactor": 12.7}, {"step": "Al(CH3CH(CH2)CH3)3* → Al(CH3CH(CH2)CH3)3(g)", "rev-vdW-DF2": [1.79, 1.79, -0.3, 3.1, 5.6], "r²SCAN+rVV10": [2.09, 2.09, -3.6, 0.5, 3.3], "optB88-vdW": [1.9, 1.9, -1.5, 2.2, 4.7], "RPBE": [-0.44, 0.0, 13.0, 13.1, 13.1], "log10_prefactor": 18.9}], "Me-amd*": [{"step": "Me-amd* → CH3NC(CH3)NCH2* + H*", "rev-vdW-DF2": [-0.42, 0.67, 7.1, 8.1, 8.8], "r²SCAN+rVV10": [-0.45, 0.64, 7.3, 8.3, 9.0], "optB88-vdW": [-0.41, 0.69, 6.8, 7.9, 8.6], "RPBE": [-0.24, 0.83, 5.4, 6.7, 7.6], "bonds_at_the_saddle": "C–H 1.40 Å", "log10_prefactor": 14.0}], "CO*": [{"step": "CO* → CO(g)", "values": "as above"}, {"step": "CO* → C* + O*", "rev-vdW-DF2": [1.5, 2.81, -17.1, -12.0, -8.4], "r²SCAN+rVV10": [1.54, 3.0, -19.1, -13.7, -9.8], "optB88-vdW": [1.4, 2.82, -17.2, -12.1, -8.5], "RPBE": [2.09, 3.19, -21.1, -15.4, -11.3], "bonds_at_the_saddle": "C–O 1.79 Å", "log10_prefactor": 12.7}], "CH3CH(CH2)CH3*": [{"step": "CH3CH(CH2)CH3* → CH3C(CH2)CH3* + H*", "rev-vdW-DF2": [-0.58, 0.51, 9.1, 9.8, 10.4], "r²SCAN+rVV10": [-0.73, 0.48, 9.4, 10.1, 10.6], "optB88-vdW": [-0.48, 0.55, 8.6, 9.4, 10.0], "RPBE": [-0.33, 0.65, 7.6, 8.6, 9.3], "bonds_at_the_saddle": "C–H 1.73 Å", "log10_prefactor": 14.3}, {"step": "CH3CH(CH2)CH3* → CH3CH(CH2)CH2* + H*", "rev-vdW-DF2": [-0.27, 0.47, 8.1, 8.8, 9.4], "r²SCAN+rVV10": [-0.33, 0.39, 9.0, 9.5, 10.0], "optB88-vdW": [-0.18, 0.59, 6.9, 7.8, 8.5], "RPBE": [-0.1, 0.61, 6.7, 7.6, 8.3], "bonds_at_the_saddle": "C–H 1.51 Å", "log10_prefactor": 13.0}]}, "the_precursor_alone": {"about": "One dose and purge of the precursor on the clean face at 400 °C, in rev-vdW-DF2's simulation.", "gases_given_off_less_taken_up_per_nm2": {"CO(g)": 6500, "Ir(Me-amd)(CO)2(g)": -3200, "CH3NC(CH3)NCH2(g)": 3200, "H2(g)": 1700, "HCN(g)": 94, "C2H2(g)": 42, "HMe-amd(g)": 0.3}, "left_on_each_nm2": {"C2*": 5.1, "Al(Me-amd)*": 2.6, "CN*": 0.82, "Ir*": 0.068}, "one_of_its_routes": "Ir(Me-amd)(CO)2(g) → Ir(s) + CH3NC(CH3)NCH2(g) + 2 CO(g) + 1/2 H2(g)", "steps": [{"step": "Ir(Me-amd)(CO)2(g) → Ir(Me-amd)(CO)2*", "values": "as above"}, {"step": "Ir(Me-amd)(CO)2* → Ir(Me-amd)(CO)* + CO*", "values": "as above"}, {"step": "Ir(Me-amd)(CO)* → Ir(CO)* + Me-amd*", "rev-vdW-DF2": [0.44, 0.5, 7.7, 8.6, 9.2], "r²SCAN+rVV10": [0.51, 0.55, 7.2, 8.2, 8.9], "optB88-vdW": [0.42, 0.47, 8.0, 8.9, 9.5], "RPBE": [0.2, 0.45, 8.1, 9.0, 9.6], "bonds_at_the_saddle": "Ir–N 2.89 Å", "log10_prefactor": 13.0}, {"step": "Me-amd* → CH3NC(CH3)NCH2* + H*", "values": "as above"}, {"step": "CH3NC(CH3)NCH2* → CH3NC(CH3)NCH2(g)", "values": "as above"}, {"step": "Ir(CO)* → Ir* + CO*", "values": "as above"}, {"step": "CO* → CO(g)", "times": "2", "values": "as above"}, {"step": "2 H* → H2*, with no saddle by assumption", "times": "1/2", "values": "as above"}, {"step": "H2* → H2(g)", "times": "1/2", "values": "as above"}, {"step": "Ir* → Ir(s)", "values": "as above"}]}, "by_thermodynamics": {"about": "Each reactant's most favourable overall reaction by itself or with the film, whatever its rate, among the calculated solids and this network's gases, by rev-vdW-DF2's free energy at 300 °C.", "Ir(Me-amd)(CO)2": {"reaction": "10/3 IrAl(s) + Ir(Me-amd)(CO)2(g) → 2/3 Al2O3(s) + 2 AlN(s) + 13/3 Ir(s) + 15/4 C(s) + 9/4 CH4(g)", "electronic energy, and free energy at 200, 300 and 400 °C with each gas at 1 bar, in eV": {"rev-vdW-DF2": [-9.59, -9.57, -9.53, -9.49], "r²SCAN+rVV10": [-10.18, -10.16, -10.12, -10.07], "optB88-vdW": [-10.24, -10.21, -10.17, -10.13], "RPBE": [-6.48, -6.45, -6.41, -6.37]}, "agreement": "The functionals agree on the sign at 300 °C, where they differ by up to 3.76 eV, or 42% of its mean size."}, "Al(CH3CH(CH2)CH3)3": {"reaction": "1/2 IrAl(s) + Al(CH3CH(CH2)CH3)3(g) → 1/2 IrAl3(s) + 21/4 C(s) + 27/4 CH4(g)", "electronic energy, and free energy at 200, 300 and 400 °C with each gas at 1 bar, in eV": {"rev-vdW-DF2": [-3.01, -6.89, -7.61, -8.3], "r²SCAN+rVV10": [-3.1, -6.99, -7.7, -8.4], "optB88-vdW": [-2.94, -6.82, -7.54, -8.23], "RPBE": [-3.31, -7.19, -7.91, -8.6]}, "agreement": "The functionals agree on the sign at 300 °C, where they differ by up to 0.37 eV, or 5% of its mean size."}}, "decomposition_in_the_gas": {"method": "Single points in Gaussian bases in our DFT code, on PBE0-D3(BJ) structures, for the single steps that a search with the learned potential OrbMol-v2 found likeliest. Saddles have transition-state theory's rates, and bonds that break without one a ceiling, from rejoining at every collision. The rates are for 10 Pa of the vapour in 100 Pa of N2, and are forward ones alone, so less is lost where the products rejoin. Surfaces, chains and routes of several steps aren't counted, and can be far faster. Against 5 measured rates of silanes' and aluminium alkyls' eliminations at high pressure, the rates were off by a mean factor of 18.1 in ωB97M-V, 19.8 in PBE0-D3(BJ) and 86.0 in r²SCAN-D4. As free-energy barriers, in ωB97M-V, 8 differences between them of over 0.2 eV (0.68 on average) were 29% off, and 100% had the right sign. So ωB97M-V missed our pass mark (tenfold, with differences under 50% off and 85% right in sign). No transition metal's rate was checked, nor the slowing at low pressure. These rates aren't in the simulation.", "Ir(Me-amd)(CO)2": {"fastest_at_400_°C": "Ir(Me-amd)(CO)2 → Ir(Me-amd)(CO) + CO", "log10 of a ceiling on the calculated channels' forward rate per second at 200, 300 and 400 °C": {"ωB97M-V": [-10.6, -5.5, -1.9], "PBE0-D3(BJ)": [-13.8, -8.2, -4.2], "r²SCAN-D4": [-14.9, -9.1, -5.0], "ωB97M(2)": [-12.5, -7.1, -3.3], "CCSD(T)": [-11.4, -6.2, -2.5]}}, "Al(CH3CH(CH2)CH3)3": {"fastest_at_400_°C": "Al(CH3CH(CH2)CH3)3 → AlH(CH3CH(CH2)CH3)2 + CH3C(CH2)CH3", "doubts": ["Some of these results are doubtful; see the notes after them."], "log10 of the calculated channels' forward rate per second at 200, 300 and 400 °C": {"ωB97M-V": [1.4, 3.6, 5.1], "PBE0-D3(BJ)": [2.2, 4.3, 5.7], "r²SCAN-D4": [3.6, 5.4, 6.4], "ωB97M(2)": [1.1, 3.3, 4.9], "CCSD(T)": [1.1, 3.3, 4.9]}, "notes_on_the_results": {"doubts": ["This molecule is one of the check's. At 140 °C and high pressure, ωB97M-V's rate for single molecules is 280 times too fast."]}}}}, "simulated_growth": {"about": "Simulated every 25 °C. Growth is the metal's atoms a nm² in the last cycle, and counts from 0.15. It's unlimited, as in chemical vapour deposition, if it's over 30 or if a dose of the precursor by itself still deposits over a quarter as much after 200 to 1,900 s of it, on the shared steps, which lack any traps or routes that this cycle's add. That deposit may then still be changing, by tenfold or more. What one reactant deposits otherwise is named at about that share, and etching is a net loss of the metal. Such rates assume an endless supply of gas. Self-limited growth needn't be saturated, since the cycle may clear the residues that stop a reactant by itself. A window is where growth is self-limited, the metal's share of the deposit is within 9 at.% of the film's, the precursor doesn't go on depositing with its residues, and no foreign solid is named. One is named only if it's favoured at the end of every dose (in unlimited growth, of the precursor's), among the elements and the incomplete set of compounds, nearly all binary, that were calculated. The face also has to hold over one atom a nm² of each of its foreign elements, even if only in whole ligands, so a solid may be favoured within a window too. Of several, the one that gains most for each of its atoms is named, though another may be more stable. All four functionals put every checked deposition from a halide, a carbonyl or RuO4 too far uphill, by about half of its enthalpy's mean size, so a lack of growth, or etching, may be false even where they agree.", "doubt": "Any metal from the precursor by itself grows at this compound face's rates, though it would soon cover the face, so such growth may be false. As the precursor lands, a ligand already lets go of much of its hold on the metal, so its binding includes that, and its first barriers aren't those of the whole molecule. Whether a search finds such a form is partly chance, and can make similar precursors' binding differ by over 2 eV. The precursor's carbon has no sink in the model's main runs, so any that stays shuts the face, and limits the growth by assumption. A lack of deposition by the precursor alone, or a window's upper end, is therefore no sign that it's stable. In the other limit, if its carbon can also become graphite with no barrier, which may be too easy, the precursor alone first goes on depositing at 125 °C in rev-vdW-DF2. Only bare C atoms and chains become graphite, so any other fragments can jam the face, and delay that by over 100 K.", "rev-vdW-DF2": {"outcomes": {"50 °C": "no growth of IrAl", "75 to 100 °C": "no growth of IrAl, with solid AlN favoured", "125 to 400 °C": "unlimited growth, off the film's composition, with solid C favoured", "425 °C": "unlimited growth, with solid C favoured", "450 °C": "no growth of IrAl, with solid C favoured; the co-reactant by itself, from the clean face, goes on depositing its own metal", "475 to 550 °C": "no growth of IrAl, with solid C favoured", "575 to 650 °C": "the cycles deposit an excess of the co-reactant's metal, with solid C favoured; the co-reactant by itself, from the clean face, goes on depositing its own metal"}, "°C": [100, 150, 200, 250, 300, 350, 400], "Ir in a cycle": [0.087, 2.0, 8.1, 120, 940, 2400, 3100], "Al in a cycle": [0, 0, 0.051, 0.99, 17, 160, 1100], "Ir from the precursor alone, with no sink for its carbon": [0.029, 1.5, 12, 130, 890, 2400, 3200], "Ir from the precursor alone, if its residues can form solids, and its carbon graphite, with no barrier": [0.029, 1.7, 14, 160, 1200, 4400, 10000], "atoms from Al(CH3CH(CH2)CH3)3 alone, in one dose after a long exposure of the clean face": [0, 0, 0, 0.088, 1.4, 9.3, 12], "still_changing_in_the_last_cycle": "150 to 175 and 550 to 575 °C", "C left in broken ligands by its first dose": [0.24, 0.43, 1.4, 8.2, 8.8, 9.5, 11], "at_100_°C_where_the_cycles_give_no_growth": {"left_on_each_nm2": {"Ir(CO)2*": 3.5, "H*": 2.6, "Al(Me-amd)*": 2.5, "Al(CH3CH(CH2)CH3)*": 0.71}, "most_limiting_step": "Ir(CO)* → Ir* + CO*, in the dose and purge of Al(CH3CH(CH2)CH3)3. Its barrier on the bare face is 0.66 eV. Made ten times faster both ways, it raises the growth a few cycles later from 0.087 to 0.26, the most of 9 tried that pile up no residue. Over the last 20 of 200 more cycles the mean growth is 0.25 with that haste, and 0.086 without. It makes a bare adatom, which real growth may not need."}}, "r²SCAN+rVV10": {"outcomes": {"50 to 75 °C": "no growth of IrAl", "100 °C": "no growth of IrAl, with solid AlN favoured", "125 °C": "no growth of IrAl, with solid C favoured", "150 to 550 °C": "unlimited growth, off the film's composition, with solid C favoured", "575 to 600 °C": "the cycles deposit an excess of the co-reactant's metal, with solid C favoured; the co-reactant by itself, from the clean face, goes on depositing its own metal", "625 °C": "no growth of IrAl, with solid C favoured; the co-reactant by itself, from the clean face, goes on depositing its own metal", "650 °C": "the cycles deposit an excess of the co-reactant's metal, with solid C favoured; the co-reactant by itself, from the clean face, goes on depositing its own metal"}, "°C": [100, 150, 200, 250, 300, 350, 400], "Ir in a cycle": [0.019, 0.51, 2.1, 29, 260, 1300, 3300], "Al in a cycle": [0, 0, 0.0087, 0.11, 1.2, 4.4, 20], "Ir from the precursor alone, with no sink for its carbon": [0.0056, 0.3, 2.4, 32, 270, 1300, 3400], "Ir from the precursor alone, if its residues can form solids, and its carbon graphite, with no barrier": [0.0056, 0.37, 2.5, 41, 350, 1900, 6300], "atoms from Al(CH3CH(CH2)CH3)3 alone, in one dose after a long exposure of the clean face": [0, 0, 0, 0, 0, 0.33, 2.1], "still_changing_in_the_last_cycle": "150 to 175 and 575 to 650 °C", "C left in broken ligands by its first dose": [1.5, 1.1, 2.3, 8.7, 8.5, 8.5, 9.4], "at_125_°C_where_the_cycles_give_no_growth": {"left_on_each_nm2": {"H*": 11, "Al(CH3CH(CH2)CH3)*": 2.6, "Ir(CO)2*": 2.4, "CO*": 1.2}, "most_limiting_step": "CO* → CO(g), in the dose and purge of Ir(Me-amd)(CO)2. Its barrier on the bare face is 2.42 eV. Made ten times faster both ways, it raises the growth a few cycles later from 0.12 to 0.39, the most of 9 tried that pile up no residue. Over the last 20 of 200 more cycles the mean growth is 0.2 with that haste, and 0.1 without."}}, "optB88-vdW": {"outcomes": {"50 to 100 °C": "no growth of IrAl", "125 to 350 °C": "unlimited growth, off the film's composition, with solid C favoured", "375 °C": "unlimited growth, with solid C favoured", "400 °C": "unlimited growth, off the film's composition, with solid C favoured; a dose converts or removes nearly all of the main solid within reach, so the amounts may depend on that assumed depth", "425 to 500 °C": "no growth of IrAl, with solid C favoured", "525 to 575 °C": "no growth of IrAl, with solid C favoured; the co-reactant by itself, from the clean face, goes on depositing its own metal", "600 to 650 °C": "the cycles deposit an excess of the co-reactant's metal, with solid C favoured; the co-reactant by itself, from the clean face, goes on depositing its own metal"}, "°C": [100, 150, 200, 250, 300, 350, 400], "Ir in a cycle": [0.07, 2.8, 5.7, 67, 210, 170, 130], "Al in a cycle": [0, 0, 0.028, 0.5, 8.3, 82, 400], "Ir from the precursor alone, with no sink for its carbon": [0.024, 1.5, 10, 86, 160, 140, 120], "Ir from the precursor alone, if its residues can form solids, and its carbon graphite, with no barrier": [0.024, 1.6, 14, 150, 580, 1400, 3300], "atoms from Al(CH3CH(CH2)CH3)3 alone, in one dose after a long exposure of the clean face": [0, 0, 0, 0.29, 0.65, 0.84, 0], "still_changing_in_the_last_cycle": "150 to 175, 475 and 525 to 650 °C", "C left in broken ligands by its first dose": [0.3, 0.036, 0.31, 6.1, 9.7, 10, 11], "at_100_°C_where_the_cycles_give_no_growth": {"left_on_each_nm2": {"Ir(CO)2*": 3.6, "Al(CH3CH(CH2)CH3)*": 3.0, "H*": 0.57, "Al(Me-amd)*": 0.21}, "most_limiting_step": "Ir(CO)* → Ir* + CO*, in the dose and purge of Al(CH3CH(CH2)CH3)3. Its barrier on the bare face is 0.73 eV. Made ten times faster both ways, it raises the growth a few cycles later from 0.07 to 0.23, the most of 9 tried that pile up no residue. Over the last 20 of 200 more cycles the mean growth is 0.22 with that haste, and 0.069 without. It makes a bare adatom, which real growth may not need."}}, "RPBE": {"outcomes": {"50 to 75 °C": "no growth of IrAl", "100 to 125 °C": "no growth of IrAl, with solid C favoured", "150 to 425 °C": "unlimited growth, off the film's composition, with solid C favoured", "450 to 650 °C": "unlimited growth, off the film's composition"}, "°C": [100, 150, 200, 250, 300, 350, 400], "Ir in a cycle": [0.013, 0.39, 3.7, 20, 63, 170, 420], "Al in a cycle": [0, 0, 0, 0, 0, 0, 0], "Ir from the precursor alone, with no sink for its carbon": [0.02, 0.27, 3.4, 19, 63, 170, 420], "Ir from the precursor alone, if its residues can form solids, and its carbon graphite, with no barrier": [0.02, 0.27, 3.4, 19, 63, 170, 430], "C left in broken ligands by its first dose": [0, 0, 0, 0, 0, 0, 0], "at_125_°C_where_the_cycles_give_no_growth": {"left_on_each_nm2": {"CO*": 4.0, "Ir(CO)2*": 0.088}, "most_limiting_step": "CO* → CO(g), in the dose and purge of Al(CH3CH(CH2)CH3)3. Its barrier on the bare face is 1.85 eV. Made ten times faster both ways, it raises the growth a few cycles later from 0.11 to 0.32, the most of 10 tried that pile up no residue. Over the last 20 of 200 more cycles the mean growth is 0.32 with that haste, and 0.11 without."}}, "rev-vdW-DF2, if every adsorbate crowds every other": {"50 to 100 °C": "no growth of IrAl", "125 °C": "unlimited growth, off the film's composition, with solid C favoured", "150 °C": "no growth of IrAl, with solid C favoured", "175 °C": "unlimited growth, off the film's composition, with solid C favoured", "200 to 250 °C": "self-limited growth, off the film's composition, with solid C favoured", "275 to 325 °C": "no growth of IrAl, with solid C favoured", "350 to 650 °C": "unlimited growth, off the film's composition, with solid C favoured"}}, "one_simulated_cycle": {"about": "Cycle 100 of rev-vdW-DF2's simulation at 125 °C, on each nm². Only the largest amounts are given.", "doses": [{"dose": "Ir(Me-amd)(CO)2", "gases_given_off_less_taken_up": {"CO(g)": 1.3, "Ir(Me-amd)(CO)2(g)": -0.73, "CH3NC(CH3)NCH2(g)": 0.72, "H2(g)": 0.14, "CH3C(CH2)CH3(g)": 0.0077}, "left_after_its_purge": {"Ir(CO)2*": 3.1, "Al(CH3CH(CH2)CH3)*": 2.5, "H*": 2.5, "Al(Me-amd)*": 0.71, "CO*": 0.42, "CN*": 0.19}, "change_in_solids": {"Ir(s)": 0.27}}, {"dose": "Al(CH3CH(CH2)CH3)3", "gases_given_off_less_taken_up": {"H2(g)": 0.23, "CO(g)": 0.18}, "left_after_its_purge": {"Ir(CO)2*": 2.7, "Al(CH3CH(CH2)CH3)*": 2.5, "H*": 2.1, "CO*": 1.2, "Al(Me-amd)*": 0.71, "CN*": 0.23}, "change_in_solids": {"Ir(s)": 0.47}}], "atoms_still_piling_up_in_each_cycle": {"N": 0.018}}, "simulated_window_up_to_400_°C": {"rev-vdW-DF2": "none", "r²SCAN+rVV10": "none", "optB88-vdW": "none", "RPBE": "none", "agreement": "No functional has one.", "rev-vdW-DF2, if every adsorbate crowds every other": "none"}}